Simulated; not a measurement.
{"formula": "Cs3RbMn2Br9", "space_group": "P-3m1", "property": "magnetocrystalline anisotropy and orbital moments", "method": {"name": "r²SCAN with spin–orbit coupling, by second variation with a local stand-in for r²SCAN's exchange–correlation kernel in the spins' response", "program": "dft", "known_error": "On 20 ferromagnetic metals in our tests, given their measured structures and orders, it had the measured easy direction for 15 and the anisotropy constant within a factor of two for 10, but another order can reverse its sign."}, "notes": ["These values belong to the calculated collinear order, which may well not be the real one, and another order would have others.", "The finest k-mesh has 800 points, with 284 empty bands and a smearing of 0.1 eV.", "An element's sites are numbered as they come in the structure.", "The remaining notes are on the crystal's structure and ground state.", "r²SCAN+U+rVV10 can choose the wrong magnetic order, or give one to a crystal that really has none."], "caution": "The crystal's structure or ground state is in some doubt; see the notes after the results.", "structure": {"cell": {"a": 7.618, "c": 10.686}, "sites": [["Cs", "1a", 0, 0, 0], ["Cs", "2d", "1/3", "2/3", 0.2829], ["Rb", "1b", 0, 0, 0.5], ["Mn", "2d", "1/3", "2/3", 0.8482], ["Br", "3e", 0.5, 0, 0], ["Br", "6i", 0.1716, 0.8284, 0.7182]], "relaxed_in": "r²SCAN+U+rVV10 (U = 1.7 eV on Mn)", "starting_structure": "a calculated one from the Alexandria database"}, "values": {"anisotropy_constant_MJ_per_m3": null}, "ground_state": {"method": "r²SCAN+U+rVV10", "program": "dft", "energy_above_hull_meV_per_atom": 55, "magnetic_order": "ferromagnetic", "kind_of_order_is_decided_in_this_method": false}, "notes_on_the_results": {"notes": ["None of the figures below is given as a value, since it is an oxide or a halide that comes out as a metal, which is often false and then spoils the anisotropy.", "Spin–orbit coupling is added to the collinear state by second variation. In r²SCAN the spin moments within atomic spheres are Mn 4.19 μB. This calculation leaves out the U, so its moments and gap differ from the ground state's. The net spin moment gives μ₀M = 0.20 T.", "The easy axis comes out as c. Spins at right angles to it, along a, cost 0.059 meV per magnetic atom more, so K = 0.0352 MJ/m³, to within about 0.0072 from the k-points and their smearing.", "Orbital moments within atomic spheres, in second variation, with the spins along c and then along a, and positive where parallel to the atom's spin: Mn 0.018 and 0.016; Br1 0.006 and 0.005 μB.", "The remaining notes are on the crystal's structure and ground state.", "The magnetic order is undecided, since the lowest states are too close to rank with confidence.", "The ground state's Fermi level lies about 0.2 eV below a gap of about 3.1 eV, with 1 hole between them for every 15 atoms.", "The crystal comes out as a metal with its U, which suits insulators: a U favours moments, and an order of charges or orbitals that would open a gap can be missed."]}, "run_times": {"this_property": ["r²SCAN single point with force-theorem magnetic anisotropy, 2 runs (15 atoms, 100 k-points, spin-polarised): 42 s and 5.9 min (800-point k-mesh for the non-self-consistent bands) on 16 vCPUs (AMD EPYC).", "pymatgen, Ewald sums of magnetic dipoles: 1 s on 4 vCPUs (AMD EPYC).", "Together these used 1.8 vCPU-hours."]}}